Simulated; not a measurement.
{"formula": "Y3ScC2S2", "space_group": "P3m1", "property": "band gap", "method": {"name": "HSE06, without phonons or spin–orbit coupling, but for the values that name the coupling", "program": "dft", "known_error": "In our tests on 27 semiconductors to which it gave under 1 eV, HSE06 missed the measured gap by 0.2 eV on average."}, "values": {"band_gap_eV": 0.62, "gap_type": "indirect", "valence_top_at": "Γ", "conduction_bottom_at": "M", "least_direct_gap_eV": 1.03, "least_direct_gap_at": "M", "band_gap_with_spin_orbit_eV": 0.61}, "structure": {"cell": {"a": 3.648, "c": 12.659}, "sites": [["Y", "1a", 0, 0, 0], ["Y", "1a", 0, 0, 0.2998], ["Y", "1b", "1/3", "2/3", 0.5133], ["Sc", "1b", "1/3", "2/3", 0.7992], ["C", "1c", "2/3", "1/3", 0.4068], ["C", "1c", "2/3", "1/3", 0.8945], ["S", "1a", 0, 0, 0.6643], ["S", "1b", "1/3", "2/3", 0.1502]], "relaxed_in": "r²SCAN", "starting_structure": "a calculated one from the Open Quantum Materials Database"}, "ground_state": {"method": "r²SCAN", "program": "dft", "energy_above_hull_meV_per_atom": 49, "band_gap_eV": 0.26, "magnetic_order": "none"}, "notes_on_the_results": {"notes": ["The gap with spin–orbit coupling is HSE06's, less the 0.01 eV that the coupling takes from the gap in r²SCAN on this structure."]}, "run_times": {"this_property": ["HSE06 single point with band energies (8 atoms, 144 k-points, bands at 2 k-points): 30 s on 16 vCPUs (AMD EPYC).", "r²SCAN+SOC single point with band energies (8 atoms, 144 k-points, with a search for the band edges over many further k-points): 17 s on 16 vCPUs (AMD EPYC).", "Together these used 13 vCPU-minutes.", "Of these, the runs added for a study of the band edges with spin–orbit coupling (methods run: r²SCAN+SOC) used 4.5 vCPU-minutes.", "A calculation may also rest on runs that weren't added for it."]}}